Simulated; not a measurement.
{"formula": "La3Mg7In4", "space_group": "C2/m", "property": "Bader charges", "method": {"name": "r²SCAN, with Bader's analysis of the density", "program": "our DFT code", "known_error": "In our tests on over 100 crystals, our DFT code's and VASP's mean charges of an element differed by 0.01 e in the median, and by about 0.3 e at most, in perchlorates, where our DFT code's match a calculation with all the electrons."}, "notes": ["Sites are numbered by element in the order of the structure's list, and are given only where an element's atoms differ by 0.05 e or more.", "A Bader charge is not an oxidation state: in a salt it's usually smaller, and in an alloy it also counts how the atoms share the space.", "Our own script averages the atoms' charges, and gives any maximum of the density on a bond between two like atoms of a non-metal or metalloid to those atoms.", "Electrons between the atoms, as in an electride, count as an atom's unless the density has a maximum there."], "values": {"mean_charges_e": {"La": 1.26, "Mg": 1.02, "In": -2.73}, "charges_of_unlike_sites_e": {"La1": 1.4, "La2": 1.2, "Mg1": 0.76, "Mg2": 0.92, "Mg3": 1.32, "Mg4": 0.94}, "mean_basin_volumes_Å3": {"La": 27.4, "Mg": 12.6, "In": 49.8}}, "structure": {"cell": {"a": 17.772, "b": 4.829, "c": 10.628, "beta": 125.85}, "sites": [["La", "2a", 0, 0, 0], ["La", "4i", 0.2979, 0, 0.2926], ["Mg", "2c", 0, 0, 0.5], ["Mg", "4i", 0.1559, 0, 0.4288], ["Mg", "4i", 0.3317, 0, 0.9817], ["Mg", "4i", 0.4962, 0, 0.6879], ["In", "4i", 0.129, 0, 0.8456], ["In", "4i", 0.35, 0, 0.7319]], "relaxed_in": "r²SCAN", "starting_structure": "a calculated one from the Alexandria database"}, "ground_state": {"method": "r²SCAN", "program": "our DFT code", "energy_above_hull_meV_per_atom": 10, "magnetic_order": "none"}, "run_times": {"this_property": ["Our DFT code, r²SCAN single point with Bader charges (14 atoms, 240 k-points): 20 s on 16 vCPUs (AMD EPYC)."]}}